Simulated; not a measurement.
{"formula": "Sr2Bi2O5", "space_group": "Pnma", "property": "the gap in a hybrid made for molecules, with unscreened exchange at long range", "method": {"name": "a long-range corrected hybrid, starting from the crystal as relaxed in r²SCAN", "program": "dft", "settings": {"hybrid": "CAM-B3LYP"}, "run_in": "CAM-B3LYP", "as_run": ["The DFT code calculated the crystal as relaxed in r²SCAN, with no atom moved, in CAM-B3LYP, which has 19% exact exchange at short range and 65% at long range, with parameters fitted to molecules."], "in_general": "CAM-B3LYP (Yanai et al., 2004) and LC-ωPBE (Vydrov and Scuseria, 2006) lack a crystal's screening. Spin–orbit coupling and zero-point motion are left out. Allowing for those, in our tests CAM-B3LYP's gaps were 1 to 3 eV too wide in semiconductors and main-group oxides, and LC-ωPBE's 4 to 5, reaching 5 and 7 with partly filled d shells. CAM-B3LYP was within about 1 eV in alkali halides and alkaline-earth fluorides. The DFT code gives the levels and the moments. Our own scripts find the band edges, taking levels between the k-mesh's points from a like hybrid of shorter range.", "caveats": ["Spin–orbit coupling, which is left out, may narrow this gap. In our tests on 266 insulators with bismuth, pooled over methods from PBE and r²SCAN to hybrids and G₀W₀, it took 0.45 eV off the gap in the median, and up to 1.7.", "It has also been described in Cmcm. This is the ordered structure in its subgroup Pnma."]}, "notes": ["The DFT code calculated the crystal as relaxed in r²SCAN, with no atom moved, in CAM-B3LYP, which has 19% exact exchange at short range and 65% at long range, with parameters fitted to molecules."], "values": {"band_gap_by_CAM-B3LYP_in_eV": 5.99}, "structure": {"cell": {"a": 14.389, "b": 6.184, "c": 7.671}, "sites": [["Sr", "4c", 0.0533, 0.25, 0.1233], ["Sr", "4c", 0.0661, 0.25, 0.6267], ["Bi", "4c", 0.3089, 0.25, 0.3691], ["Bi", "4c", 0.3162, 0.25, 0.8837], ["O", "4c", 0.2582, 0.25, 0.6283], ["O", "8d", 0.0863, 0.5102, 0.3674], ["O", "8d", 0.0928, 0.511, 0.8821]], "relaxed_in": "r²SCAN", "starting_structure": "a calculated one from the Materials Project"}, "notes_on_the_results": {"notes": ["Band gap (CAM-B3LYP): 5.99 eV, indirect, from Γ to a point near k = (0, 0.27, 0). At their nearest, the two edges' k-points lie 0.28 Å⁻¹ apart. The least direct gap is 6.07 eV, at a point near k = (0, 0.2, 0). Spin–orbit coupling, which is left out, may narrow this gap. In our tests on 266 insulators with bismuth, pooled over methods from PBE and r²SCAN to hybrids and G₀W₀, it took 0.45 eV off the gap in the median, and up to 1.7. r²SCAN's own gap is 2.67 eV, and its least direct gap is 2.72 eV. Here k is in the reciprocal axes of the conventional cell."]}, "run_times": {"this_calculation": ["CAM-B3LYP single point (36 atoms, 18 k-points): 1.8 min on 32 vCPUs (AMD EPYC).", "The DFT code, double-range-separated hybrid single point with band energies (36 atoms, 18 k-points, bands at 7 k-points): 5.8 min on 32 vCPUs (AMD EPYC).", "Together these used 4.1 vCPU-hours."]}}